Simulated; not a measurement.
{"formula": "KScIn2Cl6", "space_group": "R-3", "property": "spin–orbit splittings at the band edges", "method": {"name": "r²SCAN with spin–orbit coupling", "program": "dft", "known_error": "In our tests on 11 semiconductors with no atom heavier than tellurium, r²SCAN's split-off energies were typically 5% under the measured ones (in Carrier and Wei, arXiv:cond-mat/0403409), while its gaps are usually too narrow, and its spin splittings have had only one test against measurement (Sakano et al., arXiv:1205.3005)."}, "notes": ["The bands, and so the gap, were made self-consistent with spin–orbit coupling, with no atom moved.", "The crystal has an inversion, which with time reversal keeps every level twofold, so no band's spins are split.", "Coordinates of k are in the reciprocal axes of the conventional cell.", "The remaining notes are on the crystal's structure and ground state.", "The gap of a halide in r²SCAN+rVV10 is typically 25 to 35% too narrow, by our tests."], "caution": "The crystal's structure or ground state is in some doubt; see the notes after the results.", "values": {"r²SCAN_gap_without_the_coupling_eV": 3.24, "r²SCAN_gap_with_the_coupling_eV": 3.24, "valence_top_at": "zone-boundary point k = (0, 0, 1.5)", "conduction_bottom_at": "Γ", "valence_spin_splitting_meV": 0, "valence_spin_splitting_coefficient_α_eV_Å": 0, "conduction_spin_splitting_meV": 0, "conduction_spin_splitting_coefficient_α_eV_Å": 0}, "structure": {"cell": {"a": 7.92, "c": 16.117}, "sites": [["K", "3a", 0, 0, 0], ["Sc", "3b", 0, 0, 0.5], ["In", "6c", 0, 0, 0.2641], ["Cl", "18f", 0.0423, 0.2711, 0.5913]], "relaxed_in": "r²SCAN+rVV10", "starting_structure": "a calculated one from the Alexandria database"}, "ground_state": {"method": "r²SCAN+rVV10", "program": "dft", "energy_above_hull_meV_per_atom": 16, "magnetic_order": "none"}, "notes_on_the_results": {"notes": ["Without the coupling, the conduction edge at Γ has three levels within 97 meV. With it, the second pair of levels there lies 8.4 meV higher than the first, and the third 103 meV higher. The closest fit to one threefold level has a split-off energy of 14 meV. That doesn't count as a value, since unrelated levels can fit so small an energy by chance.", "Without the coupling, the valence edge isn't a threefold level that lies clear of the other bands, so it gets no split-off energy.", "The remaining notes are on the crystal's structure and ground state.", "The crystal's relaxation moved far from the starting structure.", "The crystal's relaxation began in space group R3 with 10 atoms in the primitive cell, and ended within 0.03 Å of the higher symmetry of space group R-3."]}, "run_times": {"this_property": ["r²SCAN single point, 2 runs (10 atoms): 5 s (50 k-points) and 15 s (162 k-points) on 4 vCPUs.", "r²SCAN single point with band energies, 2 runs (10 atoms, 50 k-points): 9 s (bands at 37 k-points) and 20 s (bands at 46 k-points) on 4 vCPUs.", "r²SCAN+SOC single point with band energies (10 atoms, 50 k-points, with a search for the band edges over many further k-points): 22 s on 16 vCPUs (Intel Xeon).", "Together these used 9.1 vCPU-minutes."]}}